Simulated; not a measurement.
{"material": "ZrO2 with Lu on 6.25% of the cation sites and compensating vacancies on 1.56% of the O sites, stress-free", "series": ["ZrO2 with 2 X on cation sites and 1 anion vacancy, in a cell of 32 formula units, stress-free: the element X changes", "Fluorite oxides with 2 Lu on cation sites and 1 anion vacancy, in a cell of 32 formula units, stress-free: the host changes", "ZrO2 with 2n Lu on cation sites and n anion vacancies, in a cell of 32 formula units, stress-free: the number n changes"], "method": "Plane-wave PAW DFT in our DFT code, with static nuclei, in a neutral periodic cell of 32 formula units, Zr30Lu2O63. Structures were searched with the learned potential PET-MAD, which also proposed the steps, and relaxed on r²SCAN+rVV10's forces at the k-point (¼, ¼, ¼). Values in r²SCAN, PBEsol and LDA are each relaxed again in that functional, on its own lattice, and HSE06's are single points on the r²SCAN+rVV10 structures. Energies, gaps and charges are taken on four k-points that include Γ, after a search for lower electronic states, which also tries spin in the main method, and in the others if the gap is narrow. A gap is between the last filled and the first empty level there, a defect's included. The smooth cutoff is centred at 570 eV, or 510 eV in HSE06. The cell's edges are free and its angles held. The polar phase's long axis is a, its polar and spacer layers alternate along b, and its polar axis is c. Space groups are those of the pure oxides. The starting state was tested for a plateau by relaxing its atoms further, towards 0.001 eV/Å, and then its cell if they moved, and any fall of over 0.5 meV per formula unit was kept. The reversed states and any minimum on a route weren't tested so. The cations are in one fixed quasi-random arrangement. Coordinations are Hoppe's effective ones, with their weighted bond lengths. The dopants' and vacancies' sites aren't searched again in the reversed state, so it can differ in energy. Uniform reversal is a climbing elastic band on which the rows of anions along c are held in step, as is the ions' net shift along a and b. The atoms are otherwise free. A barrier is its top over the starting state. That top wasn't tested for a second unstable direction, so a lower way may lie beside it. The polarisation is half the charge that a reversal moves along c, by Berry phases. Those phases, and the images' and the reversed state's energies, are at (¼, ¼, ¼). The steepest slope is the field along c at which the band's own path would run downhill throughout. Nothing is relaxed in a field, so it only estimates the intrinsic coercive field. Real films switch by nuclei and moving walls, at lower fields. The free path holds no atoms, and its barrier depends on the cell's size. It was searched with PET-MAD, on which its way between the saddles rests. The other methods have only the saddle that is highest in the main one.", "known_errors": ["The checks against measurements give mean differences, for r²SCAN+rVV10 unless another method is named. Our marks were set beforehand. A value's is in brackets, and changes between compositions or stresses have to be within 50% of their size, with 80% going the right way.", "The polarisation by the tetragonal route, against spontaneous ones inferred from Y-doped HfO2 films: 12% off on 3 values (mark 20%). This met our marks.", "That polarisation, against √3 times the remanent one of (111) HfO2 films with Ce, Y or Zr: 2.1 times as large on 5 values (mark 20%); the changes are 46% off; 2 of 2 go the right way. This missed our marks. A remanent value counts only the part of a film that is polar and switches.", "The steepest slope of a uniform reversal's energy against its polarisation, on the route where it's least, against the coercive fields along c of (111) HfO2 films with Ce, Y or Zr: 7.7 times as large on 5 values (mark 50%). This missed our marks. Films switch by nuclei and moving walls.", "Barriers have no measured values. Other dopants weren't checked, nor the effects of vacancies or strain.", "VASP's r²SCAN+rVV10 differs by 4% on 22 barriers (of 74 meV per formula unit on average).", "In undoped crystals, on 24 barriers (of 106 meV per formula unit on average), the differences from the RPA are 5% for r²SCAN+rVV10, 7% for r²SCAN, 5% for PBEsol, 9% for LDA and 12% for HSE06.", "The free path is searched twice, the second time harder, and the lower sound one is kept. ", "Our DFT code warns that the Berry phases' mesh is coarse, but 2×2×4 k-points changed 15 polarisations by 0.3% at most.", "Another quasi-random arrangement of the dopants changed 48 uniform barriers by 11% on average, and 37 meV per formula unit at most."], "starting_state": {"r²SCAN+rVV10": {"a_b_c_A": [5.274, 5.071, 5.106], "volume_per_cation_site_A3": 34.14, "by_element": {"Lu": {"coordination": 6.3, "bond_A": 2.219, "bader_charge_e": 2.21}, "Zr": {"coordination": 6.7, "bond_A": 2.144, "bader_charge_e": 2.69}, "O": {"coordination": 3.4, "bond_A": 2.146, "bader_charge_e": -1.35}}, "mean_anion_shifts_from_fluorite_A": {"tetragonal_along_a": 0.345, "polar_along_c": 0.271, "antipolar_along_c": 0.264}}, "gap_eV": {"r²SCAN+rVV10": 3.73, "HSE06": 4.85}}, "uniform_reversal": {"by the tetragonal structure": {"motion": "The threefold oxygens go back through their fluorite sites, and the same layers end polar.", "barrier_meV_per_formula_unit": {"r²SCAN+rVV10": 29.9, "r²SCAN": 30.1, "PBEsol": 29.9, "HSE06": 30.3}, "polarisation_uC_per_cm2": {"r²SCAN+rVV10": 48.8, "r²SCAN": 47.1, "PBEsol": 49.6, "LDA": 51.2}, "steepest_slope_as_a_field_there_and_back_MV_per_cm": {"r²SCAN+rVV10": [7.9, 6.8], "r²SCAN": [7.9, 6.9], "PBEsol": [7.9, 6.9], "LDA": [8.6, 8.2]}, "reversed_state's_energy_meV_per_formula_unit": {"r²SCAN+rVV10": 8.7, "r²SCAN": 8.7, "PBEsol": 8.2, "LDA": 7.7}, "r²SCAN+rVV10": {"tetragonal_minimum": "yes", "anions'_mean_travel_against_the_cations_A": 0.536, "effective_charge_of_an_anion_over_that_travel_e": -1.97, "images": {"charge_switched_uC_per_cm2": [0.0, 6.2, 12.3, 18.3, 23.8, 35.3, 47.6, 59.2, 67.9, 75.0, 83.9, 91.1, 97.7], "energy_meV_per_formula_unit": [0.0, 4.8, 14.7, 22.9, 25.4, 16.9, 7.9, 15.8, 26.2, 29.9, 23.5, 13.4, 8.7], "largest_force_left_eV_per_A": 0.06}}, "top": {"r²SCAN+rVV10": {"a_b_c_A": [5.238, 5.099, 5.108], "volume_per_cation_site_A3": 34.11, "by_element": {"Lu": {"coordination": 6.5, "bond_A": 2.225, "bader_charge_e": 2.22}, "Zr": {"coordination": 6.4, "bond_A": 2.139, "bader_charge_e": 2.69}, "O": {"coordination": 3.3, "bond_A": 2.144, "bader_charge_e": -1.35}}, "mean_anion_shifts_from_fluorite_A": {"tetragonal_along_a": 0.291, "polar_along_c": -0.134, "antipolar_along_c": -0.106}}, "gap_eV": {"r²SCAN+rVV10": 4.12, "HSE06": 5.25}}}, "with the layers changing roles": {"motion": "The spacer layers turn polar as the polar ones turn into spacers. Halfway is the Pbcn structure, or the tetragonal one where the antipolar shift vanishes.", "barrier_meV_per_formula_unit": {"r²SCAN+rVV10": 33.9, "r²SCAN": 33.6, "PBEsol": 33.9, "HSE06": 33.5}, "polarisation_uC_per_cm2": {"r²SCAN+rVV10": 48.4, "r²SCAN": 46.5, "PBEsol": 49.1, "LDA": 50.8}, "steepest_slope_as_a_field_there_and_back_MV_per_cm": {"r²SCAN": [7.6, 6.6], "PBEsol": [7.7, 6.5], "LDA": [10.0, 7.8]}, "reversed_state's_energy_meV_per_formula_unit": {"r²SCAN+rVV10": 13.8, "r²SCAN": 13.4, "PBEsol": 14.4, "LDA": 15.2}, "no_field": "In r²SCAN+rVV10 the band takes another way, or is too irregular for one.", "antipolar_shift_near_halfway_A": {"r²SCAN+rVV10": 0.03, "r²SCAN": 0.01, "PBEsol": 0.01, "LDA": 0.01}, "r²SCAN+rVV10": {"anions'_mean_travel_against_the_cations_A": 0.532, "effective_charge_of_an_anion_over_that_travel_e": -1.97, "images": {"charge_switched_uC_per_cm2": [0.0, 6.5, 12.3, 16.9, 13.2, 13.2, 17.6, 24.7, 35.3, 59.1, 75.1, 85.9, 96.8], "energy_meV_per_formula_unit": [0.0, 5.0, 14.3, 21.7, 15.8, 15.7, 21.8, 26.1, 19.5, 17.7, 34.0, 24.1, 13.8], "largest_force_left_eV_per_A": 0.08}}, "top": {"r²SCAN+rVV10": {"a_b_c_A": [5.244, 5.102, 5.105], "volume_per_cation_site_A3": 34.15, "by_element": {"Lu": {"coordination": 6.5, "bond_A": 2.226, "bader_charge_e": 2.21}, "Zr": {"coordination": 6.3, "bond_A": 2.137, "bader_charge_e": 2.69}, "O": {"coordination": 3.3, "bond_A": 2.142, "bader_charge_e": -1.35}}, "mean_anion_shifts_from_fluorite_A": {"tetragonal_along_a": 0.295, "polar_along_c": -0.134, "antipolar_along_c": 0.116}}, "gap_eV": {"r²SCAN+rVV10": 4.07, "HSE06": 5.21}}}, "across the cation planes": {"motion": "The threefold oxygens go on through a plane of cations, by the Pbcm structure. That moves charge the opposite way to the other two routes.", "barrier_meV_per_formula_unit": {"r²SCAN+rVV10": 136.0, "r²SCAN": 147.9, "PBEsol": 139.7, "LDA": 137.3, "HSE06": 168.3}, "polarisation_uC_per_cm2": {"r²SCAN+rVV10": 66.4, "r²SCAN": 67.6, "PBEsol": 66.2, "LDA": 66.4}, "steepest_slope_as_a_field_there_and_back_MV_per_cm": {"r²SCAN+rVV10": [15.5, 14.3], "r²SCAN": [16.2, 15.2], "PBEsol": [16.0, 14.9], "LDA": [16.2, 14.9]}, "reversed_state's_energy_meV_per_formula_unit": {"r²SCAN+rVV10": 1.9, "r²SCAN": 2.0, "PBEsol": 2.0, "LDA": 1.8}, "r²SCAN+rVV10": {"anions'_mean_travel_against_the_cations_A": 0.715, "effective_charge_of_an_anion_over_that_travel_e": -2.01, "images": {"charge_switched_uC_per_cm2": [0.0, 8.0, 18.4, 31.6, 47.9, 66.1, 83.8, 100.2, 114.3, 124.8, 132.7], "energy_meV_per_formula_unit": [0.0, 7.5, 33.0, 76.2, 117.8, 135.9, 118.2, 76.1, 34.0, 9.1, 1.9], "largest_force_left_eV_per_A": 0.08}}, "top": {"r²SCAN+rVV10": {"a_b_c_A": [5.308, 5.019, 5.001], "volume_per_cation_site_A3": 33.31, "by_element": {"Lu": {"coordination": 6.0, "bond_A": 2.217, "bader_charge_e": 2.2}, "Zr": {"coordination": 6.1, "bond_A": 2.125, "bader_charge_e": 2.67}, "O": {"coordination": 3.1, "bond_A": 2.116, "bader_charge_e": -1.34}}, "mean_anion_shifts_from_fluorite_A": {"tetragonal_along_a": 0.362, "polar_along_c": 0.615, "antipolar_along_c": 0.615}}, "gap_eV": {"r²SCAN+rVV10": 3.49, "HSE06": 4.56}}}}, "easiest_uniform_route": {"r²SCAN+rVV10": "by the tetragonal structure", "r²SCAN": "by the tetragonal structure", "PBEsol": "by the tetragonal structure", "HSE06": "by the tetragonal structure"}, "lowest_free_path_found": {"search": "PET-MAD relaxed 14 paths, towards 3 reversed states. The one that was kept, by its r²SCAN+rVV10 top, began as the route by the tetragonal structure, taken as a moving front. It has 2 high summits in PET-MAD, of which r²SCAN+rVV10 refined 1.", "barrier_meV_per_formula_unit": {"r²SCAN+rVV10": 27.0, "r²SCAN": 27.5, "PBEsol": 26.9, "LDA": 21.8, "HSE06": 27.5}, "r²SCAN+rVV10": {"barrier_eV_per_cell": 0.86, "barrier_over_the_lowest_uniform_one": 0.9, "rows_of_oxygen_at_the_top": {"under a fifth of the way": 0, "on their way": 6, "over four fifths of the way": 2}}, "top": {"r²SCAN+rVV10": {"a_b_c_A": [5.235, 5.097, 5.108], "volume_per_cation_site_A3": 34.08, "by_element": {"Lu": {"coordination": 6.6, "bond_A": 2.23, "bader_charge_e": 2.22}, "Zr": {"coordination": 6.4, "bond_A": 2.14, "bader_charge_e": 2.69}, "O": {"coordination": 3.3, "bond_A": 2.145, "bader_charge_e": -1.35}}, "mean_anion_shifts_from_fluorite_A": {"tetragonal_along_a": 0.291, "polar_along_c": -0.137, "antipolar_along_c": -0.108}}, "gap_eV": {"r²SCAN+rVV10": 4.19, "HSE06": 5.33}}}, "changes": {"from": "ZrO2, stress-free", "the barrier to uniform reversal by the tetragonal structure, in meV per formula unit": {"r²SCAN+rVV10": -12.3, "r²SCAN": -10.7, "PBEsol": -11.6, "HSE06": -10.8, "methods_agree_on_the_sign": "yes"}, "the barrier to uniform reversal with the layers changing roles, in meV per formula unit": "Not compared, as the two cases' bands pass by different structures halfway.", "the barrier to uniform reversal across the cation planes, in meV per formula unit": {"r²SCAN+rVV10": 6.9, "r²SCAN": 5.5, "PBEsol": 4.9, "LDA": 6.6, "HSE06": 4.5, "methods_agree_on_the_sign": "yes"}, "the barrier on the lowest free path found, in meV per formula unit": {"r²SCAN+rVV10": -15.2, "PBEsol": -14.7, "LDA": -16.5, "HSE06": -13.4, "methods_agree_on_the_sign": "yes", "note": "The two paths differ in kind, as only one has its rows in step at its top."}, "the polarisation that reverses by the tetragonal structure, in μC/cm²": {"r²SCAN+rVV10": -4.9, "r²SCAN": -4.6, "PBEsol": -4.9, "LDA": -5.2, "methods_agree_on_the_sign": "yes"}, "the polarisation that reverses across the cation planes, in μC/cm²": {"r²SCAN+rVV10": -0.1, "r²SCAN": -0.2, "PBEsol": 0.0, "LDA": 0.3, "methods_agree_on_the_sign": "too close to tell"}}, "r²SCAN+rVV10_structure_at_the_top_by_the_tetragonal_structure": {"cell_A": [[10.475, 0.0, 0.0], [0.0, 10.198, 0.0], [0.0, 0.0, 10.216]], "fractional_positions": {"Lu": "0.9883 0.0068 0.0278; 0.2498 0.5104 0.2827", "Zr": "0.9922 0.0054 0.5284; 0.0141 0.2469 0.2769; 0.0031 0.2515 0.7764; 0.9942 0.5076 0.0300; 0.9928 0.5025 0.5241; 0.0110 0.7514 0.2731; 0.0069 0.7464 0.7783; 0.2558 0.0034 0.2754; 0.2552 0.9991 0.7715; 0.2340 0.2344 0.0103; 0.2401 0.2456 0.5278; 0.2574 0.5061 0.7792; 0.2416 0.7488 0.0262; 0.2406 0.7427 0.5279; 0.4919 0.0048 0.0257; 0.4907 0.0035 0.5262; 0.5116 0.2413 0.2830; 0.5017 0.2491 0.7783; 0.5100 0.5109 0.0152; 0.4921 0.5037 0.5231; 0.5083 0.7428 0.2752; 0.5051 0.7516 0.7721; 0.7628 0.0075 0.2818; 0.7586 0.0057 0.7766; 0.7377 0.2465 0.0309; 0.7411 0.2446 0.5314; 0.7602 0.5053 0.2777; 0.7609 0.5083 0.7769; 0.7438 0.7544 0.0256; 0.7429 0.7458 0.5249", "O": "0.1429 0.1209 0.1489; 0.1069 0.1126 0.3958; 0.1430 0.1129 0.6452; 0.1090 0.1220 0.8946; 0.1116 0.3692 0.1309; 0.1578 0.3569 0.3880; 0.0831 0.3574 0.6273; 0.1582 0.3616 0.8742; 0.1414 0.6231 0.1428; 0.1049 0.6203 0.4001; 0.1451 0.6114 0.6480; 0.1077 0.6154 0.8965; 0.0951 0.8630 0.1336; 0.1700 0.8597 0.3798; 0.0858 0.8586 0.6284; 0.1622 0.8582 0.8766; 0.3898 0.1530 0.1426; 0.3572 0.1343 0.3997; 0.3937 0.1313 0.6504; 0.3537 0.1252 0.8945; 0.4134 0.3909 0.3672; 0.3379 0.3862 0.6335; 0.3993 0.3779 0.9061; 0.3972 0.6128 0.1484; 0.3622 0.6426 0.4051; 0.3950 0.6288 0.6525; 0.3604 0.6318 0.8998; 0.3379 0.8947 0.1235; 0.4210 0.8980 0.3675; 0.3391 0.8861 0.6255; 0.4111 0.8893 0.8755; 0.6401 0.1124 0.1516; 0.6112 0.1121 0.4037; 0.6410 0.1179 0.6534; 0.6009 0.1274 0.9029; 0.5747 0.3604 0.1309; 0.6668 0.3560 0.3782; 0.5830 0.3588 0.6292; 0.6548 0.3751 0.8855; 0.6503 0.6163 0.1429; 0.6071 0.6105 0.3935; 0.6449 0.6139 0.6433; 0.6110 0.6268 0.8915; 0.5802 0.8540 0.1223; 0.6675 0.8538 0.3721; 0.5867 0.8596 0.6257; 0.6576 0.8717 0.8821; 0.8863 0.1459 0.1545; 0.8596 0.1379 0.4040; 0.8933 0.1349 0.6504; 0.8494 0.1416 0.8973; 0.8367 0.3965 0.1215; 0.9160 0.3956 0.3701; 0.8355 0.3913 0.6275; 0.9131 0.3961 0.8761; 0.8967 0.6366 0.1507; 0.8558 0.6348 0.4002; 0.8953 0.6350 0.6493; 0.8579 0.6361 0.9013; 0.8336 0.8922 0.1307; 0.9187 0.8962 0.3736; 0.8325 0.8962 0.6191; 0.9071 0.8890 0.8691"}}, "run_times": ["tighter r²SCAN+rVV10 relaxations of the phases in our DFT code, 12 runs (95 atoms): 60 to 364 s each on 8 vCPUs (Intel Xeon).", "one route's r²SCAN+rVV10 relaxations and elastic bands in our DFT code, with starts and steps from PET-MAD, 3 runs (95 atoms): 474 to 872 s each on 8 vCPUs (AMD EPYC).", "a search for paths with PET-MAD, and its r²SCAN+rVV10 saddles in our DFT code, 2 runs (95 atoms): 914 to 1,060 s each on 16 vCPUs (AMD EPYC).", "r²SCAN+rVV10 single points in our DFT code, with a search for lower electronic states and Bader charges (95 atoms): 613 s on 16 vCPUs (AMD EPYC).", "the phases, bands and saddle relaxed again in r²SCAN, in our DFT code, with steps from PET-MAD (95 atoms): 3,819 s on 8 vCPUs (Intel Xeon).", "tighter r²SCAN relaxations of the phases in our DFT code (95 atoms): 626 s on 8 vCPUs (Intel Xeon).", "r²SCAN single points in our DFT code, with a search for lower electronic states (95 atoms): 765 s on 16 vCPUs (Intel Xeon Platinum 8259CL).", "the phases, bands and saddle relaxed again in PBEsol, in our DFT code, with steps from PET-MAD (95 atoms): 2,902 s on 8 vCPUs (Intel Xeon).", "tighter PBEsol relaxations of the phases in our DFT code (95 atoms): 207 s on 8 vCPUs (Intel Xeon).", "PBEsol single points in our DFT code, with a search for lower electronic states (95 atoms): 392 s on 16 vCPUs (Intel Xeon).", "the phases, bands and saddle relaxed again in LDA, in our DFT code, with steps from PET-MAD (95 atoms): 3,155 s on 8 vCPUs (Intel Xeon).", "tighter LDA relaxations of the phases in our DFT code (95 atoms): 372 s on 8 vCPUs (Intel Xeon).", "LDA single points in our DFT code, with a search for lower electronic states (95 atoms): 99 s on 16 vCPUs (Intel Xeon 6975P-C).", "HSE06 single points in our DFT code, with a search for lower electronic states (95 atoms): 4,352 s on 16 vCPUs (Intel Xeon).", "r²SCAN+rVV10 single points in our DFT code, with a search for lower electronic states and Berry phases (95 atoms): 653 s on 16 vCPUs (AMD EPYC).", "r²SCAN single points in our DFT code, with a search for lower electronic states and Berry phases (95 atoms): 1,000 s on 16 vCPUs (Intel Xeon 6975P-C).", "PBEsol single points in our DFT code, with a search for lower electronic states and Berry phases (95 atoms): 723 s on 16 vCPUs (Intel Xeon).", "LDA single points in our DFT code, with a search for lower electronic states and Berry phases (95 atoms): 277 s on 16 vCPUs (Intel Xeon 6975P-C).", "r²SCAN+rVV10 single points in our DFT code, with a search for lower electronic states, 2 runs (95 atoms): 71 to 72 s each on 16 vCPUs (AMD EPYC)."]}